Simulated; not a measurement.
{"material": "A free film of anatase (I4₁/amd) TiO2 with (101) faces, 4 layers of cations thick, at -2% biaxial strain, bare", "series": ["A free film of anatase (I4₁/amd) TiO2 with (101) faces, 4 layers of cations thick, bare. What changes is the strain."], "method": "Plane-wave PAW DFT in VASP 6.6.1, with static nuclei and a 600 eV cutoff, on a neutral periodic film of Ti8O16 with 14 Å of vacuum and a dipole correction. It was cut from the crystal's r²SCAN+rVV10 structure (indexed on a cell of 3.775, 3.775 and 9.530 Å at 90.0°, 90.0° and 90.0°), with a face of 3.699 × 5.352 Å at 69.8°. Energies are on a 2×3 k-mesh that is shifted off Γ. Levels are on a 4×2 one with Γ, which can miss a band's edge, and so are HSE06's energies, as differences from r²SCAN+rVV10's. One-shot HSE06 is HSE06's energy and levels on r²SCAN+rVV10's orbitals, without self-consistency. There is no vibrational energy, substrate or electrode. The learned potential PET-MAD, with an electrostatic term of ours, relaxed 253 arrangements of a face on 2 cuts of the crystal, with the inside held, and then 19 whole films. With its steps, r²SCAN+rVV10 relaxed 1 structure. No larger cell was searched, and no other phase unless the film fell into it. Every atom was free, with no symmetry. The other functionals' values are single points on that structure and on its crystal's. By our own marks, a film keeps its phase if at most a twentieth of its middle layers' bonds break, as few are new, and as vectors they lie within 0.35 Å of the crystal's on average. A bond that moves by over 1.2 Å counts as broken.", "known_errors": ["r²SCAN+rVV10's bare surface energies, as means over Wulff shapes, against 17 measured on oxides, nearly all by calorimetry on powders: 28% off on average (our mark is 25%), and 7 are too large in size; the changes between them are 79% off (mark 50%), and 37 of 49 go the right way. This missed our marks. The measurements disagree too: monoclinic ZrO2 has 3.45 J/m² by its heat of solution (Radha et al., 2009), and 1.93 by that of adsorbing water (Drazin and Castro, 2015).", "r²SCAN+rVV10's shifts of the outer atoms, against 18 from diffraction on TiO2, Al2O3, MgO and ZnO: 64% off on average (our mark is 40%), and 12 are too large in size; 16 of 18 have the right sign. This missed our marks.", "The crystals' ionisation energies in HSE06, one-shot or self-consistent, against 9 from photoemission on oxides and GaN: 7% off on average (our mark is 10%), and 3 are too large in size; the changes between them are 71% off (mark 50%), and 24 of 27 go the right way. This missed our marks.", "A search with twice the effort, from another seed, found a lower form, by over 0.02 J/m², in 0 of 40 bare films that keep their phase. The largest gain was 0.00 J/m², or 0% of their mean surface energy.", "The records give the forms so found, but a film with no such start may have missed as much.", "In PBEsol, Quantum ESPRESSO's energies for each area differ from VASP's by 1.1% on average, in 82 of our bare films.", "On average over the 83 of our bare TiO2 films that had both, one-shot HSE06 differs from self-consistent HSE06 by 1.2% in the energy for each area, -0.04 eV (-0.4%) in the ionisation energy and +0.40 eV (+10.1%) in the gap.", "All these functionals put the anatase, brookite and α-PbO₂-type crystals under rutile, but calorimetry has the first two 27 and 7 meV per cation over it (Ranade et al., 2002), so comparisons of TiO2's phases are biased against rutile."], "thickness_at_the_crystal's_density_nm": 1.43, "r²SCAN+rVV10_phase": "Of the 30 bonds that its middle has as cut, it has broken 0, and it has made 0 new. As vectors they lie 0.14 Å from the crystal's. The coordination there is 5.9. So it keeps its phase.", "energies": {"about": "The film's energy over that of its crystal under the same strain, for the area of its two faces, so it's their mean.", "surface_energy_J_per_m2": {"r²SCAN+rVV10": 0.838, "r²SCAN": 0.657, "PBEsol": 0.569, "LDA": 0.762, "one-shot HSE06": 0.558, "HSE06": 0.57, "spread_as_percent_of_the_main_value": 33}, "the_compound's_usual_phase": "rutile (P4₂/mnm)", "the_film's_energy_over_that_phase's_crystal_meV_per_cation": {"r²SCAN+rVV10": 263.8, "r²SCAN": 178.4, "PBEsol": 125.2, "LDA": 190.1, "one-shot HSE06": 94.0, "HSE06": 97.1}, "its_own_crystal's_part_of_that_meV_per_cation": {"r²SCAN+rVV10": 20.9, "r²SCAN": -12.1, "PBEsol": -39.9, "LDA": -30.9, "one-shot HSE06": -67.7, "HSE06": -68.2}}, "r²SCAN+rVV10_stress": {"about": "The film's stress beyond its crystal's, as the mean of its two faces. It's positive where a face would shrink, and x is along the cell's first axis.", "surface_stress_N_per_m": {"xx": 2.24, "yy": -0.86, "xy": 0.0}, "the_crystal's_own_GPa": {"xx": -7.64, "yy": -4.35, "xy": -0.01}}, "levels_eV": {"the_top's_vacuum_over_the_bottom's": {"r²SCAN+rVV10": -0.01, "r²SCAN": -0.01, "PBEsol": -0.01, "LDA": -0.01, "HSE06": -0.01}, "about_the_edges": "Against the vacuum beside each face. The film's own edges are its last filled and first empty levels, wherever in the film they lie. The crystal's edges are those of the bulk, placed by the mean potential at the middle layers' cations, so they leave out surface states and confinement.", "the_film's_own_edges": {"r²SCAN+rVV10": {"top": {"ionisation_energy": 7.7, "electron_affinity": 4.84}, "bottom": {"ionisation_energy": 7.7, "electron_affinity": 4.85}, "gap": 2.85}, "one-shot HSE06": {"top": {"ionisation_energy": 8.39, "electron_affinity": 4.02}, "bottom": {"ionisation_energy": 8.4, "electron_affinity": 4.03}, "gap": 4.37}, "HSE06": {"top": {"ionisation_energy": 8.43, "electron_affinity": 4.43}, "bottom": {"ionisation_energy": 8.44, "electron_affinity": 4.44}, "gap": 4.0}}, "the_crystal's_edges": {"r²SCAN+rVV10": {"top": {"ionisation_energy": 7.64, "electron_affinity": 5.09}, "bottom": {"ionisation_energy": 7.65, "electron_affinity": 5.1}, "gap": 2.56}, "one-shot HSE06": {"top": {"ionisation_energy": 8.34, "electron_affinity": 4.28}, "bottom": {"ionisation_energy": 8.34, "electron_affinity": 4.29}, "gap": 4.06}, "HSE06": {"top": {"ionisation_energy": 8.37, "electron_affinity": 4.69}, "bottom": {"ionisation_energy": 8.38, "electron_affinity": 4.7}, "gap": 3.68}}}, "r²SCAN+rVV10_structure": {"about": "Coordinations are Hoppe's effective ones, with their weighted bond lengths. An anion's charge is Bader's, with its hydrogens'. A face's anions are those down to 1.2 Å under its outer layer of cations.", "space_group_within_0.05_A": "C2/m", "its_cut_leaves_two_like_faces": true, "the_crystal": {"coordination": 5.9, "bond_A": 1.933, "bader_charge_e": 2.36, "anions": ["4 O on 3 cations at 1.94 Å, -1.18 e"]}, "layers_of_cations_from_the_top": {"coordination": [5.1, 5.9, 5.9, 5.1], "bond_A": [1.905, 1.927, 1.927, 1.905], "bader_charge_e": [2.3, 2.35, 2.35, 2.3]}, "spacings_between_them_A": [3.576, 3.554, 3.576], "their_changes_from_the_crystal's_percent": [-0.2, -0.9, -0.2], "each_face's_anions_and_any_foreign_ones_inside": {"top": ["1 O on 2 cations at 1.82 Å, -1.03 e", "2 O on 3 cations at 1.95 Å, -1.21 e"], "bottom": ["1 O on 2 cations at 1.82 Å, -1.03 e", "2 O on 3 cations at 1.95 Å, -1.21 e"]}, "cell_A": [[3.699, 0.0, 0.0], [1.85, 5.023, 0.0], [0.0, 0.0, 27.0]], "fractional_positions": {"O": "0.0457 0.9073 0.7407; 0.7585 0.4824 0.7200; 0.3962 0.2068 0.6847; 0.1180 0.7640 0.6531; 0.8958 0.2083 0.6103; 0.6105 0.7796 0.5788; 0.2548 0.4909 0.5533; 0.9715 0.0585 0.5216; 0.7531 0.4956 0.4784; 0.4696 0.0634 0.4467; 0.1141 0.7746 0.4212; 0.8287 0.3460 0.3897; 0.6066 0.7902 0.3469; 0.3283 0.3475 0.3153; 0.9661 0.0717 0.2800; 0.6788 0.6469 0.2593", "Ti": "0.2065 0.5865 0.7102; 0.9364 0.1263 0.6864; 0.0687 0.8631 0.5805; 0.7938 0.4127 0.5511; 0.9306 0.1415 0.4489; 0.6559 0.6911 0.4195; 0.7881 0.4279 0.3136; 0.5181 0.9677 0.2898"}}, "run_times": ["a crystal's r²SCAN+rVV10 relaxation in VASP, with steps from PET-MAD, 3 runs (6 atoms): 218 to 574 s each on 8 vCPUs (AMD EPYC, Intel Xeon).", "a search of the faces with the learned potential PET-MAD, 3 runs (24 atoms): 84 to 104 s each on 16 vCPUs (AMD EPYC).", "a film's r²SCAN+rVV10 relaxation in VASP, with steps from PET-MAD (24 atoms): 886 s on 16 vCPUs (Intel Xeon).", "relaxations with the learned potential PET-MAD (24 atoms): 26 s on 8 vCPUs (Intel Xeon).", "a film's single points in VASP, in r²SCAN+rVV10, r²SCAN, PBEsol and the LDA, with Bader's charges by critic2 (24 atoms): 411 s on 16 vCPUs (Intel Xeon).", "a film's one-shot HSE06 single point in VASP, after one in r²SCAN+rVV10 (24 atoms): 258 s on 16 vCPUs (AMD EPYC).", "a film's HSE06 single point in VASP, after one in r²SCAN+rVV10 (24 atoms): 3,008 s on 16 vCPUs (AMD EPYC).", "a crystal's single points in VASP, in r²SCAN+rVV10, r²SCAN, PBEsol and the LDA, with Bader's charges by critic2, 4 runs (6 atoms): 102 to 302 s each on 8 vCPUs (AMD EPYC, Intel Xeon).", "a crystal's one-shot HSE06 single point in VASP, after one in r²SCAN+rVV10, 4 runs (6 atoms): 72 to 351 s each on 8 vCPUs (AMD EPYC, Intel Xeon).", "a crystal's HSE06 single point in VASP, after one in r²SCAN+rVV10, 3 runs (6 atoms): 728 to 1,306 s each on 16 vCPUs (AMD EPYC, Intel Xeon).", "a crystal's HSE06 single point in VASP, after one in r²SCAN+rVV10 (6 atoms): 2,179 s on 32 vCPUs (AMD EPYC).", "a crystal's r²SCAN+rVV10 relaxation in VASP, with steps from PET-MAD, 2 runs (12 to 24 atoms): 394 to 976 s each on 16 vCPUs (AMD EPYC, Intel Xeon)."]}